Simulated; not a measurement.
{"formula": "MgAg12In6", "space_group": "R-3", "property": "electric field gradients and quadrupole couplings", "method": {"name": "r²SCAN", "program": "dft", "known_error": "In our tests on 74 crystals, 83 quadrupole couplings of various elements lay typically 10% from the measured ones, and within 25% four times in five, though small ones can be far off."}, "notes": ["The gradients are for atoms at rest. Vzz is the tensor's principal value of largest size. A coupling is the size of eQVzz/h, for the isotope's tabulated quadrupole moment Q (Stone, IAEA, INDC(NDS)-0833, 2021). A site's number counts its element's sites in the structure's order.", "Spin–orbit coupling is left out, which can move the gradients at and beside In. In our tests it moved some heavy elements' by next to nothing, and Bi's in Bi₂Se₃ by over half."], "caution": "Some of these results are doubtful; see the notes after them.", "values": {"sites": {"Mg": {"Vzz_1e21_V_per_m2": 1.94, "asymmetry": 0.0, "isotope": "25Mg", "quadrupole_coupling_size_MHz": 9.35, "highest_NQR_line_MHz": 2.8}, "Ag1": {"Vzz_1e21_V_per_m2": 1.8, "asymmetry": 0.87}, "Ag2": {"Vzz_1e21_V_per_m2": 4.23, "asymmetry": 0.73}, "In": {"Vzz_1e21_V_per_m2": 8.34, "asymmetry": 0.34, "Vzz_axis": "towards a neighbouring Ag", "isotope": "115In", "quadrupole_coupling_size_MHz": 156, "highest_NQR_line_MHz": 25.7}}}, "structure": {"cell": {"a": 12.247, "c": 8.785}, "sites": [["Mg", "3a", 0, 0, 0], ["Ag", "18f", 0.0599, 0.2408, 0.0844], ["Ag", "18f", 0.0602, 0.232, 0.4177], ["In", "18f", 0.0551, 0.2193, 0.7464]], "relaxed_in": "r²SCAN", "starting_structure": "a calculated one from the Alexandria database"}, "ground_state": {"method": "r²SCAN", "program": "dft", "energy_above_hull_meV_per_atom": 51, "magnetic_order": "none"}, "notes_on_the_results": {"notes": ["By Löwdin's projections, In's p orbital along the axis of Vzz holds 0.75 electrons, and the two across it 0.91 each on average. These counts move charge from anions to cations, so they compare only between sites with like neighbours, and to about 0.03 electron. In our tests an imbalance of under 0.2 electron followed the gradient poorly.", "At Mg, Ag1 and Ag2, a coarser mesh of k-points may change the gradient by up to a quarter, or by 0.04 × 10²¹ V/m² where it is small.", "Where the asymmetry is near 1, Vzz's sign and axis say little."]}, "run_times": {"this_property": ["r²SCAN single point with electric field gradients, 2 runs (19 atoms): 21 s (224 k-points) and 51 s (640 k-points) on 16 vCPUs (Intel Xeon).", "r²SCAN single point (19 atoms, 224 k-points): 28 s on 16 vCPUs (Intel Xeon).", "Together these used 27 vCPU-minutes."]}}